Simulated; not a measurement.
{"formula": "Y2Te5O13", "space_group": "P-1", "property": "one free layer's structure and bands, and the energy to peel it off the crystal", "method": {"name": "r²SCAN+rVV10, with HSE06 for the gap that is marked so", "program": "dft", "known_error": "In our tests its exfoliation energies lay within the wide scatter of measurements for three crystals and 35% under the one measurement for a fourth, the gaps of 11 monolayers were on average a fifth narrower than tunnelling spectra give on a substrate (which itself narrows them), and the ionisation energies of three dichalcogenides were within 0.15 eV of the usual values on a substrate, so that with the narrow gaps their affinities came out 0.4 to 0.6 eV too large, while wide-gap BN's ionisation energy was 1.5 eV too small. Those tests were all without HSE06."}, "notes": ["Here k is in the reciprocal vectors of the layer's cell.", "The layer's other figures leave out spin–orbit coupling.", "The shortest contact between the crystal's layers is Te–O.", "The layer was relaxed with about 14 Å of vacuum between its images, keeping its symmetry, and wasn't tested for distortions or unstable vibrations. Its cell is converged to about 0.3% by its stress, with any steps made between relaxations in fixed cells.", "The space group and the ground state are the bulk crystal's, as are the sizes of the errors in the later notes, though their warnings about the method hold for the layer too.", "The remaining notes are on the crystal's structure and ground state.", "The gap in r²SCAN+rVV10 is typically 20 to 30% too narrow, by our tests."], "caution": "Some of these results are doubtful; see the notes after them.", "values": {"exfoliation_energy_meV_per_Å2": 46.8, "exfoliation_energy_meV_per_atom": 67, "layer_band_gap_eV": 3.58, "layer_gap_is_direct": null, "layer_least_direct_gap_eV": 3.61, "layer_least_direct_gap_at": "k = (0.5, 0)", "layer_band_gap_hse06_eV": 4.37, "layer_band_gap_with_spin_orbit_eV": 3.53, "layer_ionisation_energy_eV": 5.85, "layer_electron_affinity_eV": 2.27, "layer_magnetic_order": "none", "layer_thickness_between_outermost_nuclei_Å": 10.78, "layer_strain_when_freed_percent": {"least": -0.2, "greatest": 0.7}, "layer_spacing_in_the_crystal_Å": 10.47, "shortest_contact_between_layers_Å": 2.75}, "structure": {"free_layer": {"layer_group_in_its_standard_setting": "p-1", "cell": {"a": 6.974, "b": 8.583, "gamma": 104.72}, "columns": ["element", "x", "y", "height_Å"], "atoms": [["Y", 0.0219, 0.7651, -2.55], ["Y", 0.5649, 0.9676, -1.903], ["Y", 0.4351, 0.0324, 1.903], ["Y", 0.9781, 0.2349, 2.55], ["Te", 0.7563, 0.8737, -5.391], ["Te", 0.8786, 0.3005, -3.761], ["Te", 0.4623, 0.5875, -3.126], ["Te", 0.133, 0.1492, -1.109], ["Te", 0.7124, 0.3802, -0.289], ["Te", 0.2876, 0.6198, 0.289], ["Te", 0.867, 0.8508, 1.109], ["Te", 0.5377, 0.4125, 3.126], ["Te", 0.1214, 0.6995, 3.761], ["Te", 0.2437, 0.1263, 5.391], ["O", 0.577, 0.6742, -5.016], ["O", 0.9848, 0.8458, -4.628], ["O", 0.6883, 0.0045, -4.077], ["O", 0.9639, 0.5115, -3.204], ["O", 0.3377, 0.755, -2.996], ["O", 0.0858, 0.2264, -2.932], ["O", 0.6888, 0.237, -2.427], ["O", 0.689, 0.7181, -2.316], ["O", 0.2522, 0.0028, -1.938], ["O", 0.3568, 0.5101, -1.269], ["O", 0.8868, 0.9891, -1.113], ["O", 0.0656, 0.6808, -0.388], ["O", 0.5346, 0.1749, -0.028], ["O", 0.4654, 0.8251, 0.028], ["O", 0.9344, 0.3192, 0.388], ["O", 0.1132, 0.0109, 1.113], ["O", 0.6432, 0.4899, 1.269], ["O", 0.7478, 0.9972, 1.938], ["O", 0.311, 0.2819, 2.316], ["O", 0.3112, 0.763, 2.427], ["O", 0.9142, 0.7736, 2.932], ["O", 0.6623, 0.245, 2.996], ["O", 0.0361, 0.4885, 3.204], ["O", 0.3117, 0.9955, 4.077], ["O", 0.0152, 0.1542, 4.628], ["O", 0.423, 0.3258, 5.016]], "relaxed_in": "r²SCAN+rVV10"}, "bulk_crystal": {"cell": {"a": 6.939, "b": 8.597, "c": 10.488, "alpha": 88.82, "beta": 86.72, "gamma": 74.97}, "sites": [["Y", "2i", 0.0028, 0.2632, 0.2627], ["Y", "2i", 0.4474, 0.4724, 0.3206], ["Te", "2i", 0.1233, 0.3472, 0.6072], ["Te", "2i", 0.1555, 0.8047, 0.1353], ["Te", "2i", 0.2743, 0.3941, 0.9818], ["Te", "2i", 0.2915, 0.8812, 0.4712], ["Te", "2i", 0.4333, 0.9041, 0.8035], ["O", "2i", 0.0464, 0.3495, 0.0628], ["O", "2i", 0.059, 0.0164, 0.1902], ["O", "2i", 0.0622, 0.2691, 0.7804], ["O", "2i", 0.0609, 0.8202, 0.5325], ["O", "2i", 0.1226, 0.4908, 0.3942], ["O", "2i", 0.2351, 0.4953, 0.6843], ["O", "2i", 0.3124, 0.7345, 0.7909], ["O", "2i", 0.3298, 0.7427, 0.2686], ["O", "2i", 0.3327, 0.222, 0.2778], ["O", "2i", 0.3351, 0.5136, 0.1148], ["O", "2i", 0.3417, 0.9836, 0.6249], ["O", "2i", 0.46, 0.1928, 0.0179], ["O", "2i", 0.4651, 0.674, 0.4966]], "relaxed_in": "r²SCAN+rVV10", "starting_structure": "a calculated one from the Materials Project"}}, "ground_state": {"method": "r²SCAN+rVV10", "program": "dft", "energy_above_hull_meV_per_atom": 5, "magnetic_order": "none"}, "notes_on_the_results": {"notes": ["The layer's gap comes out indirect, with its valence top at k = (0.5, 0) and its conduction bottom at a point near k = (0.1, −0.26), but by under 0.1 eV, too little for the method to settle.", "In HSE06, by the DFT code, at the same positions and without spin–orbit coupling, the layer's gap is 4.37 eV, direct or nearly so. The crystal's gap in HSE06 is 4.21 eV.", "In the DFT code's r²SCAN+rVV10, the layer's gap is 3.53 eV with spin–orbit coupling and 3.58 eV without."]}, "run_times": {"this_property": ["r²SCAN+rVV10 single point, 12 runs (40 atoms): from 16 s (9 k-points, cell with vacuum) to 29 s (36 k-points) on 16 vCPUs (AMD EPYC), summing to 4.2 min.", "r²SCAN+rVV10 relaxation in a fixed cell, 5 runs (40 atoms, 12 k-points, cell with vacuum): from 36 s (8 steps) to 46 s (9 steps) on 16 vCPUs (AMD EPYC), summing to 3.3 min.", "r²SCAN+rVV10 single point with band energies, 6 runs (40 atoms, 12 k-points, cell with vacuum): from 42 s (bands at 30 k-points) to 80 s (bands at 55 k-points) on 16 vCPUs (AMD EPYC), summing to 5.8 min.", "HSE06 single point with band energies, 2 runs (40 atoms): 48 s (12 k-points, bands at 5 k-points) and 68 s (6 k-points, bands at 2 k-points, cell with vacuum) on 32 vCPUs (AMD EPYC).", "r²SCAN+rVV10+SOC single point with band energies (40 atoms, 9 k-points, bands at 13 k-points, cell with vacuum): 2.6 min on 16 vCPUs (AMD EPYC).", "Together these used 5.3 vCPU-hours."]}}